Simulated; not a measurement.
{"formula": "Y3PdCu3", "space_group": "Imm2", "property": "electric field gradients and quadrupole couplings", "method": {"name": "r²SCAN", "program": "our DFT code", "known_error": "In our tests on 74 crystals, 83 quadrupole couplings of various elements lay typically 10% from the measured ones, and within 25% four times in five, though small ones can be far off."}, "notes": ["The gradients are for atoms at rest. Vzz is the tensor's principal value of largest size. A coupling is the size of eQVzz/h, for the isotope's tabulated quadrupole moment Q (Stone, IAEA, INDC(NDS)-0833, 2021). A site's number counts its element's sites in the structure's order.", "The gradient at Pd is what is left of large parts that cancel. In our repeats of gradients over 0.3 × 10²¹ V/m² that passed our other checks, our DFT code's and VASP's sizes differed by over a quarter at 3 of 36 sites of Pd and 12 of 55 of Pt."], "caution": "Some of these results are doubtful; see the notes after them.", "structure": {"cell": {"a": 3.735, "b": 4.241, "c": 18.327}, "sites": [["Y", "2a", 0, 0, 0], ["Y", "2a", 0, 0, 0.3675], ["Y", "2b", 0, 0.5, 0.1825], ["Pd", "2b", 0, 0.5, 0.6176], ["Cu", "2a", 0, 0, 0.5367], ["Cu", "2a", 0, 0, 0.8224], ["Cu", "2b", 0, 0.5, 0.7526]], "relaxed_in": "r²SCAN", "starting_structure": "a calculated one from the Alexandria database"}, "values": {"sites": {"Y1": {"Vzz_1e21_V_per_m2": 1.02, "asymmetry": 0.36}, "Y2": {"Vzz_1e21_V_per_m2": 1.49, "asymmetry": 0.35}, "Y3": {"Vzz_1e21_V_per_m2": 1.73, "asymmetry": 0.49}, "Pd": {"Vzz_1e21_V_per_m2": 8.38, "asymmetry": 0.61, "isotope": "105Pd", "quadrupole_coupling_size_MHz": 134, "highest_NQR_line_MHz": 37.7}, "Cu1": {"Vzz_1e21_V_per_m2": 5.08, "asymmetry": 0.23, "Vzz_axis": "along a", "isotope": "63Cu", "quadrupole_coupling_size_MHz": 27.0, "highest_NQR_line_MHz": 13.6}, "Cu2": {"Vzz_1e21_V_per_m2": 4.79, "asymmetry": 0.2, "Vzz_axis": "along a", "isotope": "63Cu", "quadrupole_coupling_size_MHz": 25.5, "highest_NQR_line_MHz": 12.8}, "Cu3": {"Vzz_1e21_V_per_m2": 5.82, "asymmetry": 0.29, "Vzz_axis": "along a", "isotope": "63Cu", "quadrupole_coupling_size_MHz": 31.0, "highest_NQR_line_MHz": 15.7}}}, "ground_state": {"method": "r²SCAN", "program": "our DFT code", "energy_above_hull_meV_per_atom": 58, "magnetic_order": "none"}, "notes_on_the_results": {"notes": ["By Löwdin's projections, Cu1's d orbitals hold 9.71 electrons, and dxy + dx²−y² − (dxz + dyz)/2 − dz² is −0.01, with z along the axis of Vzz; Cu2's d orbitals hold 9.72 electrons, and dxy + dx²−y² − (dxz + dyz)/2 − dz² is −0.01, with z along the axis of Vzz; Cu3's d orbitals hold 9.72 electrons, and dxy + dx²−y² − (dxz + dyz)/2 − dz² is 0.00, with z along the axis of Vzz. These counts move charge from anions to cations, so they compare only between sites with like neighbours, and to about 0.03 electron. A positive imbalance makes Vzz more positive, but uneven p orbitals, which aren't counted, often outweigh it.", "At Y1, Y2, Y3 and Pd, a coarser mesh of k-points may change the gradient by up to a quarter, or by 0.04 × 10²¹ V/m² where it is small."]}, "run_times": {"this_property": ["Our DFT code, r²SCAN single point with electric field gradients, 2 runs (7 atoms): 47 s (1,280 k-points) and 71 s (3,072 k-points) on 16 vCPUs (Intel Xeon).", "Our DFT code, r²SCAN single point (7 atoms, 640 k-points): 87 s on 4 vCPUs (Intel Xeon).", "Together these used 37 vCPU-minutes."]}}